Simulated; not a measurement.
{"property": "capture of carriers at a defect's level", "host": "4H-SiC", "formula": "SiC", "space_group": "P6_3mc", "defect": "O on a site of C next to S on a site of C", "symbol": "O_C–S_C", "level": "(+3/+2)", "lies_on": "the quasi-cubic site of C and the quasi-cubic site of C", "series": ["Capture at the levels of O_C–S_C in 4H-SiC", "Capture at the (+3/+2) level of O_C in 4H-SiC, alone and with a neighbouring defect", "Capture at the (+3/+2) level of S_C in 4H-SiC, alone and with a neighbouring defect"], "method": "Every value is calculated by DFT, and not measured, in our plane-wave PAW DFT code. Each is under its method's name: the screened hybrid HSE06; DD-r²SCAN, which is r²SCAN with a share of 1/ε∞ = 0.151 of unscreened exact exchange; the middle-range hybrid HISS; or plain r²SCAN, whose gap is too narrow. The cell has 160 sites, on r²SCAN's lattice, with a shifted 2×2×2 k-mesh and smooth cutoffs centred on 510 eV (HSE06 and HISS) and 540 eV (DD-r²SCAN and r²SCAN). Each charge's start came from a search of many sites, shapes and spins in r²SCAN and HSE06, on an earlier build. HSE06 relaxed those starts. To find two states that a downhill path joins, one charge's structure is then given the other charge and relaxed. Each method relaxed both states at those spins, and followed each along the line through the minima, with closed shells kept unpolarised. Lower electronic states were searched for at both minima's structures, and not at the other points. The points take a looser SCF tolerance than the default, which moved a test's energy by under 0.2 meV. Where the carrier leaves its orbital on the defect, the difference of the two curves is extended as a straight line. Levels have Kumagai and Oba's correction (Phys. Rev. B 89, 195205), and count from that method's own band edges. The ions beyond the cell are added, as a second vibration that a point charge displaces, to the relaxation energies, Huang–Rhys factors, light, barriers and cross-sections. Cross-sections follow Alkauskas, Yan and Van de Walle (Phys. Rev. B 90, 075202), on each method's anharmonic curves. All take HSE06's electron–phonon coupling with the bands within 26 meV of the edge, uncorrected for the cell's charge, and a point charge's Sommerfeld factor at HSE06's harmonic mean mass. That analysis is by our own code. There is no spin–orbit coupling, dispersion term, vibrational entropy or narrowing of the gap by vibrations.", "lab_check": {"result": "This kind missed most of the marks that were set before it was compared with measurements. Only its levels passed. The figures are HSE06's, mostly for Si, Ge and GaN, and no gate oxide or silicon nitride was checked.", "levels": "Passed in HSE06 and DD-r²SCAN, and missed in the other two. 55 of 57 were found, and missed by 0.13 eV on average (10% of the gap), and by up to 0.67. DD-r²SCAN's missed by 0.13, HISS's by 0.18 and r²SCAN's by 0.28. Differences within a host missed by 0.14 eV, which is 90% of their mean size, though those over 0.2 eV had the right sign in 93% of pairs. The only three in oxides (Ga₂O₃ and ZnO) were all about 0.4 eV too shallow (34 to 71% of their depth). HSE06's gaps of GaN and AlN are 8% too narrow, and the other hybrids' 5 to 16% too wide. Oxides' gaps may be further off.", "relaxation_energies": "Missed. 20 were too large by 0.17 eV on average (53% of the measured mean), as an offset and not a factor, and the other hybrids' were larger still. In GaN about 0.07 eV of that comes from how the measured ones are defined. Changes within a host were good to 28%, and those over 0.1 eV had the right sign in 96% of pairs. Ten phonon energies were 37% too low, largely as they leave out the ions beyond the cell.", "light": "Missed. All 16 energies were too low, by 0.45 eV on average (17%; DD-r²SCAN's missed by 12% and HISS's by 11%) and by up to 1.3 in ZnO, though changes over 0.2 eV within a host all had the right sign. Ten widths in GaN were within 11% on average, but their order was unreliable.", "cross_sections": "Missed badly. 30 of 44 got a value. The 16 that release under three times their relaxation energy were off by a median factor of 10, and by up to 10⁵. The other 14 were off by a median factor of about 6,000, and by up to 10¹⁰ or more, nearly all too low, as were all 7 at attractive centres.", "barriers": "Missed. The cross-sections' own had a value for only 11, which missed by 0.02 eV on average, or as much as their size. Of the 16 classical barriers on the curves, 8 were under 0.1 eV, and the rest were 0.12 to 2.3 eV. So a high barrier or a small cross-section here doesn't show that the real capture is slow."}, "known_error": "A random sample, of 69 levels of 25 defects, was repeated in HSE06 in a cell about twice as large, at one k-point. In gaps over 2 eV the levels moved by 0.3% of the gap on average, the relaxation energies by 1.5% of their mean and the barriers by 5% of theirs. In narrower gaps those were 1.3%, 7% and 27%, the last mostly in a few cases. Cross-sections typically moved under twofold, but at worst by over 10⁵ (in Ge). By the later, fuller set of those repeats, about one in nine distances between the minima, and one in seven Huang–Rhys factors, moved by 10% or more. Searching 26 crossings in all coordinates changed their barriers by about 20% of their mean, and lowered 5 by over 0.1 eV. In a small cell, VASP's HSE06 repeated 172 sums of the two relaxation energies to 0.3% of their mean in the wider gaps, and to 0.5% in the narrower. In one more it ended in another electronic state, and was 55% higher. A barrier that rests on an extended curve is rough. Searching 61 defects again, with three times the random moves, found a lower state at 7 of their 183 stable charges (4%).", "definitions": "Q is the mass-weighted distance along the straight line from the higher charge's minimum (x = 0) to the lower's (x = 1). A charge's relaxation energy is its energy at the other's structure above its own minimum. Its phonon energy is from the cell's curvature along Q about that minimum, and its Huang–Rhys factor counts the phonons in its relaxation. A barrier on the curves is the least classical energy at which the two states meet, with the carrier at its band's edge. Tunnelling or a crossing off the line can make a real activation energy far lower, and a repulsive centre's field adds to it. Marcus's is (released − λ)²/4λ, for the mean relaxation energy λ, where the two are within twofold. A capture is inverted if it releases more than the final charge's relaxation energy. Light's energies are vertical ones, between the level and that band's edge. They're given where they lie in the gap and both charges keep the carrier on the defect, and don't show that it glows. A width is at half height, for a Gaussian. It takes one vibration along the line for all those in the cell, and so is narrower than they would give wherever soft and stiff ones both take part. A cross-section is for direct capture by many phonons alone, into one final structure, and is the coefficient over √(3kT/m), with the density-of-states mass. It leaves out capture through excited or hydrogen-like states, other vibrations, Auger capture and light, so a real one can be far larger. The carrier is taken to be in its band, though many oxides trap holes by themselves. A host's atom between the sites, with an empty site beside it, has sometimes just swung aside by about 1 Å, with its bonds whole. A small v is a vacancy.", "notes_with_values_in_HSE06_unless_they_name_another_method": ["Some of these results are doubtful; see the notes after them."], "band_gap_eV": {"HSE06": 3.14, "DD-r²SCAN": 3.5, "HISS": 3.68, "r²SCAN": 2.61}, "level_above_valence_band_eV": {"HSE06": 0.46, "DD-r²SCAN": 0.65, "HISS": 0.75, "r²SCAN": 0.17}, "distance_between_the_minima_u½Å": {"HSE06": 1.99, "DD-r²SCAN": 1.97, "HISS": 1.99, "r²SCAN": 1.98}, "longest_move_of_an_atom_Å": {"HSE06": 0.25, "DD-r²SCAN": 0.24, "HISS": 0.26, "r²SCAN": 0.24}, "part_of_each_relaxation_energy_from_ions_beyond_the_cell_eV": 0.09, "states": [{"charge": 3, "net_spin_μB": 1, "structure_in_HSE06": "One O lies 0.38 Å from a 4-fold site of C, with 3 Si at 1.84 to 1.87 Å. One S lies on a 4-fold site of C, with 4 Si at 2.19 to 2.28 Å and 1 O at 2.83 Å. Those two atoms are 2.83 Å apart.", "relaxation_energy_eV": {"HSE06": 0.95, "DD-r²SCAN": 1.0, "HISS": 1.09, "r²SCAN": 0.88}, "phonon_energy_meV": {"HSE06": 39, "DD-r²SCAN": 41, "HISS": 43, "r²SCAN": 39}, "Huang_Rhys_factor": {"HSE06": 23.0, "DD-r²SCAN": 23.0, "HISS": 24.0, "r²SCAN": 21.0}}, {"charge": 2, "net_spin_μB": 0, "structure_in_HSE06": "One O lies 0.59 Å from a 4-fold site of C, with 3 Si at 1.76 to 1.94 Å. One S lies on a 4-fold site of C, with 4 Si at 2.17 to 2.47 Å and 1 O at 2.74 Å. Those two atoms are 2.74 Å apart. Of the host's other atoms, these have drawn together: Si–Si from 3.08 to 2.40 Å.", "relaxation_energy_eV": {"HSE06": 1.0, "DD-r²SCAN": 1.03, "HISS": 1.14, "r²SCAN": 0.94}, "phonon_energy_meV": {"HSE06": 54, "DD-r²SCAN": 55, "HISS": 57, "r²SCAN": 53}, "Huang_Rhys_factor": {"HSE06": 17.0, "DD-r²SCAN": 18.0, "HISS": 19.0, "r²SCAN": 17.0}}], "electron_capture": {"reaction": "O_C–S_C(+3) + e⁻ → O_C–S_C(+2)", "centre": "attractive", "energy_released_eV": {"HSE06": 2.68, "DD-r²SCAN": 2.85, "HISS": 2.94, "r²SCAN": 2.44}, "barrier_on_the_curves_eV": {"HSE06": "not found, as the level stops moving", "DD-r²SCAN": "not found, as the level stops moving", "HISS": "not found, as the level stops moving", "r²SCAN": "not found, as the level stops moving"}, "Marcus's_barrier_eV": {"HSE06": 0.75, "DD-r²SCAN": 0.84, "HISS": 0.75, "r²SCAN": 0.65}, "emitted_light_eV": {"HSE06": 1.68, "DD-r²SCAN": 1.82, "HISS": 1.8, "r²SCAN": 1.5}, "its_width_at_0_K_eV": {"HSE06": 0.44, "DD-r²SCAN": 0.45, "HISS": 0.48, "r²SCAN": 0.42}, "no_cross_section": "The curves give none."}, "hole_capture": {"reaction": "O_C–S_C(+2) + h⁺ → O_C–S_C(+3)", "centre": "repulsive", "energy_released_eV": {"HSE06": 0.46, "DD-r²SCAN": 0.65, "HISS": 0.75, "r²SCAN": 0.17}, "barrier_on_the_curves_eV": {"HSE06": 0.08, "DD-r²SCAN": 0.04, "HISS": 0.03}, "Marcus's_barrier_eV": {"HSE06": 0.07, "DD-r²SCAN": 0.03, "HISS": 0.03, "r²SCAN": 0.15}, "absorbed_light_that_frees_the_carrier_eV": {"HSE06": 1.46, "DD-r²SCAN": 1.68, "HISS": 1.88, "r²SCAN": 1.1}, "doubts_on_the_cross_section": "A point charge overstates the repulsion of so heavy or weakly screened a carrier.", "direct_multiphonon_cross_section_at_300_K_cm²": {"HSE06": 1.7e-20, "DD-r²SCAN": 6.8e-20, "HISS": 7.7e-20, "r²SCAN": 3e-22}, "its_range_among_the_hybrids_in_decades": 0.7, "in_HSE06": {"coupling_eV_per_u½Å": 0.033, "coupling_taken_at": "O_C–S_C(+3)", "Sommerfeld_factor_at_300_K": 2.2e-05, "coefficient_at_300_K_cm³_per_s": 1.5e-13, "cross_section_cm²": {"150 K": 3.8e-22, "450 K": 1.2e-19}, "its_activation_energy_near_300_K_eV": 0.13}}, "agreement_between_methods": {"the_level_lies": {"in the gap's lower half": "HSE06, DD-r²SCAN, HISS and r²SCAN"}, "the_electron's_capture_is": {"inverted": "HSE06, DD-r²SCAN, HISS and r²SCAN"}, "the_hole's_capture_is": {"not inverted": "HSE06, DD-r²SCAN, HISS and r²SCAN"}, "range_of_λ_among_the_hybrids_as_percent_of_its_mean": 14}, "atoms_in_HSE06": {"orbital_that_takes_the_carrier": "By Löwdin's projections at x = 0.5 and one k-point, which can make like atoms differ, it has 24% on Si7 (mostly p), 24% on Si3 (mostly p), 10% on O1 (mostly p), 6% on C2 (mostly p) and 5% on C3 (mostly p), and 6% on the half of the atoms that is furthest from the defect.", "bonds_and_near_distances_that_change_most_Å_from_+3_to_+2": ["Si7–Si3 2.793 → 2.401", "Si3–S1 2.277 → 2.468", "Si2–O1 1.854 → 1.769", "Si1–O1 1.838 → 1.759", "Si7–C1 1.867 → 1.946", "Si3–O1 1.865 → 1.938"], "columns": "atom | place at x = 0, in Å from the defect's middle | move to x = 1, in Å | moments at x = 0 and 1, in μB | Bader charges likewise", "nearest_atoms": ["O1 | -0.58 -1.29 -0.09 | 0.18 0.00 -0.11 | 0.11 0.00 | -1.72 -1.73", "S1 | 0.58 1.29 0.09 | -0.02 -0.02 0.01 | 0.01 0.00 | -1.59 -1.55", "Si1 | 0.76 -2.25 0.73 | 0.02 0.01 -0.03 | 0.01 0.00 | 2.92 2.94", "Si2 | -0.85 -1.33 -1.92 | 0.04 0.00 0.00 | 0.01 0.00 | 2.93 2.96", "Si3 | -1.26 0.18 0.85 | -0.15 -0.20 0.02 | 0.21 0.00 | 2.54 2.07", "Si4 | 2.40 0.33 0.82 | -0.01 0.01 -0.01 | 0.00 0.00 | 2.85 2.85", "Si5 | 0.65 1.35 -2.11 | 0.01 0.00 0.03 | 0.00 0.00 | 2.87 2.86", "Si6 | 0.63 3.36 0.82 | 0.00 -0.03 -0.01 | 0.00 0.00 | 2.84 2.85", "Si7 | -2.67 -2.23 0.86 | 0.04 0.15 0.03 | 0.21 0.00 | 2.47 2.25", "C1 | -2.43 -3.93 0.11 | 0.01 0.06 0.01 | 0.01 0.00 | -2.83 -2.80", "C2 | -4.06 -1.31 0.10 | -0.07 0.00 0.01 | 0.06 0.00 | -2.86 -2.88", "C3 | -2.48 -2.23 2.69 | -0.03 -0.02 0.05 | 0.05 0.00 | -2.85 -2.87"]}, "curves_in_HSE06": {"columns": "x | Q in u½Å | the cell's energy in eV above its own minimum, of O_C–S_C(+3) | of O_C–S_C(+2). Brackets mark a point that the curve leaves out, as one charge's electrons are changing their state there or before it, and a dash one that wasn't obtained.", "points": ["-2.19 | -4.36 | 2.615 | –", "-1.98 | -3.95 | 1.986 | (3.579)", "-1.05 | -2.09 | 0.475 | 2.019", "-0.42 | -0.84 | 0.106 | 1.423", "0.00 | 0.00 | 0.000 | 0.908", "0.25 | 0.50 | 0.048 | 0.580", "0.50 | 1.00 | 0.202 | 0.288", "0.75 | 1.49 | 0.473 | 0.079", "1.00 | 1.99 | 0.860 | 0.000", "1.34 | 2.67 | (1.495) | 0.179", "1.61 | 3.21 | (1.977) | 0.630", "1.88 | 3.75 | – | 1.432", "2.14 | 4.27 | – | 2.640"]}, "host_crystal": {"primitive_cell_Å": ["3.0779 0.0000 0.0000", "-1.5390 2.6655 0.0000", "0.0000 0.0000 10.0772"], "supercell_matrix": [[0, 4, 0], [2, -1, -1], [-5, -2, 0]], "nearest_image_Å": 12.3, "means_over_directions_in_r²SCAN": {"optical_permittivity": 6.64, "static_permittivity": 10.0, "mean_longitudinal_optical_phonon_meV": 121}, "masses_of_one_band_and_valley_in_HSE06": {"electron": {"density_of_states": 0.35, "harmonic_mean": 0.34}, "hole": {"density_of_states": 1.6, "harmonic_mean": 0.68}}}, "notes_on_the_results": {"notes_with_values_in_HSE06_unless_they_name_another_method": ["This O_C–S_C(+3) lies 0.02 eV above the lowest that was found at that charge, which lies on the hexagonal site of C and the hexagonal site of C. The level between the two charges' lowest states, which needs a change of site, is at 0.48 eV from the valence band's edge.", "O_C–S_C(+3) is never the lowest charge (a negative U), by at least 0.31 eV: +4 and +2 are equal at 0.79 eV from the valence band's edge, though their lowest states and its own aren't all on one kind of site.", "In the search for starts this pair at +3 lay above its separated parts at every Fermi level, so there it isn't bound, and would last only while they can't move.", "In HSE06, DD-r²SCAN, HISS and r²SCAN the level stops moving along the line before it reaches the conduction band. An excited state, which an extended curve may follow, or other motions could still take it there, so this doesn't show that electrons are captured slowly.", "In r²SCAN the curves leave out one or more points at or between the minima, from where the energy or slope breaks from their trend, so barriers beyond that are less sure."]}, "run_times": ["HSE06 relaxation and search for lower electronic states in our DFT code, 3 runs (160 atoms): 28 to 35 s each on one H100.", "HSE06 in our DFT code: both charges' relaxations, the points of both curves, and the searches for lower electronic states (160 atoms): 196 s on one H100.", "HSE06 relaxation of the perfect supercell, and band edges in the primitive cell, in our DFT code (160 atoms): 17 s on one H200.", "HSE06 electron–phonon couplings with the band edges in our DFT code (160 atoms): 148 s on one H100.", "DD-r²SCAN in our DFT code: both charges' relaxations, the points of both curves, and the searches for lower electronic states (160 atoms): 271 s on one H100.", "DD-r²SCAN relaxation of the perfect supercell, and band edges in the primitive cell, in our DFT code (160 atoms): 22 s on one H200.", "HISS in our DFT code: both charges' relaxations, the points of both curves, and the searches for lower electronic states (160 atoms): 269 s on one H100.", "HISS relaxation of the perfect supercell, and band edges in the primitive cell, in our DFT code (160 atoms): 24 s on one H200.", "r²SCAN in our DFT code: both charges' relaxations, the points of both curves, and the searches for lower electronic states (160 atoms): 1,258 s on 32 vCPUs (AMD EPYC 9755).", "r²SCAN relaxation of the perfect supercell, and band edges in the primitive cell, in our DFT code (160 atoms): 27 s on 32 vCPUs (AMD EPYC)."]}